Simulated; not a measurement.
{"formula": "Ga2V2O7", "space_group": "C2/c", "property": "relaxed structure and formation energy", "method": {"name": "r²SCAN+U (U = 1 eV on V)", "program": "dft", "known_error": "On oxides and halides with a U in our tests, it missed measured formation enthalpies by 0.03 eV per atom and volumes by 1% on average. Its competing phases and elements may have used any of our builds. Put on one zero, their energies agreed within 0.13 meV per atom in nine of ten, but about one magnetic run in fifty ended in another state."}, "notes": ["A learned potential took the relaxation's first steps, and DFT finished it. No distortion of lower symmetry was looked for, except any that an order of spins or orbitals brings, so the crystal may be unstable against one.", "The hull is built from a list of measured and predicted phases of these elements, in the same method. Most of those were relaxed by a learned potential and then loosely by DFT, which in a few left the potential's cell as it was.", "The energies of the metals with a U, and of O₂, F₂ and Cl₂, each have a shift that is fitted to measured formation enthalpies.", "A label such as O1 counts that element's sites, in the structure's order.", "The formation energy is relative to α-Ga, V's fitted energy and O₂'s fitted energy.", "Our list of phases has no other structure of this formula, so none was compared.", "In our tests on six oxides and oxyhalides of Ti or V with one d electron, the gap in r²SCAN with a U was 0.1 to 0.7 eV too narrow in three, but about 0.8 too wide in the three whose measured gaps are only 0.1 to 0.2 eV.", "r²SCAN+U can choose the wrong magnetic order, or give one to a crystal that really has none.", "A U can give moments to a compound with one d electron that really has none, as it does the metal SrVO₃, and VO₂, whose ions really pair."], "caution": "Some of these results are doubtful; see the notes after them.", "values": {"formation_energy_eV_per_atom": -2.256, "energy_above_hull_meV_per_atom": 77, "band_gap_eV": 0.83, "gap_is_direct": false, "least_direct_gap_eV": 0.91, "density_g_per_cm3": 4.48, "volume_Å3_per_atom": 11.92, "magnetic_order": "ferromagnetic", "kind_of_order_is_decided_in_this_method": false, "net_moment_μB_per_formula_unit": 2.0, "dimensions_of_bonding": 3, "is_polar": false, "nearest_neighbours_Å": {"V–O": 1.73, "Ga–O": 1.83}, "neighbours": {"Ga": "5 O at 1.83 to 2.09 Å [GaO₅ trigonal bipyramid]", "V": "5 O (4 at 1.73 to 1.90 and 1 at 2.28 Å) [VO₅ trigonal bipyramid]", "O1": "2 V at 1.77 Å (167° apart)", "O2": "2 Ga at 1.90 and 2.09 Å and 2 V at 1.90 and 2.28 Å", "O3": "1 V at 1.73 Å and 1 Ga at 1.83 Å (V–O–Ga 140°)", "O4": "1 V at 1.85 Å and 2 Ga at 1.92 Å"}, "shortest_distances_of_other_pairs_Å": {"Ga–Ga": 2.92, "Ga–V": 3.14, "V–V": 3.24}, "lowest_mixture_of_other_formulas": [{"formula": "VO2", "space_group": "P2_1/c", "share_of_atoms": 0.545, "formation_energy_eV_per_atom": -2.465, "structure_is_from": "our own calculations"}, {"formula": "Ga2O3", "space_group": "C2/m", "share_of_atoms": 0.455, "formation_energy_eV_per_atom": -2.176, "structure_is_from": "the Materials Project"}], "energy_above_that_mixture_meV_per_atom": 77}, "structure": {"cell": {"a": 6.426, "b": 8.319, "c": 10.155, "beta": 105.02}, "sites": [["Ga", "8f", 0.0394, 0.1777, 0.4899], ["V", "8f", 0.2394, 0.4756, 0.1973], ["O", "4e", 0, 0.4998, 0.25], ["O", "8f", 0.053, 0.0263, 0.6313], ["O", "8f", 0.1882, 0.2969, 0.1085], ["O", "8f", 0.2231, 0.3423, 0.5915]], "relaxed_in": "r²SCAN+U (U = 1 eV on V)", "before_relaxation": {"source": "a calculated one from the Alexandria database", "space_group": "C2/c", "cell": {"a": 6.551, "b": 8.456, "c": 10.325, "beta": 105.12}, "sites": [["Ga", "8f", 0.0432, 0.1773, 0.4907], ["V", "8f", 0.2402, 0.4727, 0.1962], ["O", "4e", 0, 0.5012, 0.25], ["O", "8f", 0.049, 0.0291, 0.6317], ["O", "8f", 0.1832, 0.2938, 0.1078], ["O", "8f", 0.2236, 0.3437, 0.5905]]}}, "notes_on_the_results": {"notes": ["Another state ties with parallel spins, which are shown by convention.", "Through its 5 O, Ga shares edges with 2 Ga and 1 V, and corners with 5 V. Through its 5 O, V shares edges with 1 Ga and 1 V, and corners with 5 Ga and 1 V (V–O–V 167°).", "The magnetic order is undecided, since the lowest states are too close to rank with confidence.", "The gap depends on the order: in r²SCAN+U and on the same k-points, another state, with opposed spins and no net moment, has a gap that is 0.25 eV wider.", "Occupations of the d shells' natural orbitals, out of 1 for each spin, with U = 1 eV on V: V, majority 0.88, 0.41, 0.32, 0.28, 0.26 and minority 0.28, 0.24 × 2, 0.17, 0.12.", "The electrons with a U may settle in several states, and this is the lowest that a search found in this cell.", "The band gap is indirect, from the zone-boundary point k = (0, 1, 0) to a point near k = (0, 0.33, 0). Both edges of the gap belong to the majority spin. The least direct gap within one spin lies at a point near k = (0, 0.5, 0). Here k is in the reciprocal axes of the conventional cell."]}, "run_times": {"relaxation_and_ground_state": ["The learned potential PET-OMat, first guess at the structure, which DFT may not use (22 atoms): 12 s on 4 vCPUs (Intel Xeon).", "r²SCAN+U single point, 23 runs (spin-polarised): from 8 s (22 atoms, 45 k-points) to 69 s (22 atoms, 180 k-points) on 16 vCPUs, summing to 8.8 min.", "r²SCAN+U single point, 3 runs (22 atoms, light settings): from 11 s (24 k-points, spin-polarised) to 14 s (72 k-points) on 4 vCPUs (AMD EPYC), summing to 38 s.", "r²SCAN+U search for the lowest filling of the orbitals, 2 runs (22 atoms, 12 k-points, spin-polarised, light settings): 12 to 55 s each on 4 vCPUs (AMD EPYC).", "r²SCAN+U relaxation, 2 runs (22 atoms, 72 k-points, spin-polarised): 27 s (8 steps) and 67 s (7 steps) on 16 vCPUs.", "r²SCAN+U single point with band energies, 2 runs (22 atoms, 180 k-points, spin-polarised): 25 s (bands at 23 k-points) and 30 s (bands at 156 k-points) on 16 vCPUs (AMD EPYC).", "Together these used 3.2 vCPU-hours."]}}